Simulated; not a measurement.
{"formula": "SrGa2Al3", "space_group": "C2/m", "property": "relaxed structure and formation energy", "method": {"name": "r²SCAN", "program": "dft", "known_error": "On alloys and other crystals with few anions or none in our tests, it missed measured formation enthalpies by 0.05 eV per atom and volumes by 1.5% on average. Its competing phases and elements may have used any of our builds. Put on one zero, their energies agreed within 0.13 meV per atom in nine of ten, but about one magnetic run in fifty ended in another state."}, "notes": ["A learned potential took the relaxation's first steps, and DFT finished it. No distortion of lower symmetry was looked for, except any that an order of spins or orbitals brings, so the crystal may be unstable against one.", "The hull is built from a list of measured and predicted phases of these elements, in the same method. Most of those were relaxed by a learned potential and then loosely by DFT, which in a few left the potential's cell as it was.", "The states at the Fermi level are averaged over about 0.1 eV.", "A label such as Ga1 counts that element's sites, in the structure's order.", "The formation energy is relative to fcc Sr (ferromagnetic in r²SCAN, unlike the real metal; the moments lower that metal by about 8 meV per Sr atom), α-Ga and fcc Al.", "Our list of phases has no other structure of this formula, so none was compared."], "structure": {"cell": {"a": 16.345, "b": 4.238, "c": 7.985, "beta": 115.84}, "sites": [["Sr", "4i", 0.1497, 0, 0.0609], ["Ga", "4i", 0.1959, 0, 0.6877], ["Ga", "4i", 0.4811, 0, 0.8302], ["Al", "4i", 0.0425, 0, 0.3831], ["Al", "4i", 0.3166, 0, 0.5503], ["Al", "4i", 0.4167, 0, 0.3411]], "relaxed_in": "r²SCAN", "before_relaxation": {"source": "a calculated one from the Alexandria database", "space_group": "C2/m", "cell": {"a": 16.649, "b": 4.215, "c": 8.11, "beta": 116.62}, "sites": [["Sr", "4i", 0.1491, 0, 0.0593], ["Ga", "4i", 0.1966, 0, 0.6928], ["Ga", "4i", 0.4794, 0, 0.8307], ["Al", "4i", 0.0432, 0, 0.3851], ["Al", "4i", 0.315, 0, 0.5491], ["Al", "4i", 0.4168, 0, 0.3369]]}}, "values": {"formation_energy_eV_per_atom": -0.284, "energy_above_hull_meV_per_atom": 77, "cohesive_energy_eV_per_atom": 3.33, "band_gap_eV": 0.0, "states_at_fermi_level_per_eV_per_atom": 0.36, "unenhanced_sommerfeld_coefficient_mJ_per_K2_per_mol_of_atoms": 0.86, "density_g_per_cm3": 4.11, "volume_Å3_per_atom": 20.74, "magnetic_order": "none", "dimensions_of_bonding": 3, "is_polar": false, "nearest_neighbours_Å": {"Ga–Ga": 2.51, "Ga–Al": 2.58, "Sr–Ga": 3.24}, "neighbours": {"Sr": "7 Ga (2 at 3.24, 2 at 3.32 and 3 at 3.38 Å) and 7 Al at 3.57 to 3.69 Å", "Ga1": "6 Al at 2.62 to 2.79 Å and 3 Sr (2 at 3.24 and 1 at 3.38 Å)", "Ga2": "1 Ga at 2.51 Å, 4 Al (1 at 2.58 and 3 at 2.64 Å) and 4 Sr (2 at 3.32 and 2 at 3.38 Å)", "Al1": "3 Ga (1 at 2.62 and 2 at 2.64 Å), 7 Al at 2.77 to 3.00 Å and 2 Sr at 3.57 and 3.69 Å [1 more Ga at 3.68 Å]", "Al2": "4 Ga (2 at 2.64 and 2 at 2.79 Å), 5 Al (1 at 2.80, 2 at 2.89 and 2 at 3.00 Å) and 3 Sr (2 at 3.60 and 1 at 3.66 Å)", "Al3": "3 Ga (1 at 2.58 and 2 at 2.75 Å), 6 Al (2 at 2.80, 2 at 2.87 and 2 at 2.92 Å) and 2 Sr at 3.60 Å [1 more Ga at 3.57 Å]"}, "lowest_mixture_of_other_formulas": [{"formula": "SrGa2Al2", "space_group": "I4/mmm", "share_of_atoms": 0.833, "formation_energy_eV_per_atom": -0.433, "structure_is_from": "the Materials Project"}, {"formula": "Al", "share_of_atoms": 0.167}], "energy_above_that_mixture_meV_per_atom": 77}, "notes_on_the_results": {"notes": ["No moments survive from a start with parallel spins."]}, "run_times": {"relaxation_and_ground_state": ["The learned potential PET-MAD, first guess at the structure, which DFT may not use (12 atoms): 10 s on 4 vCPUs (AMD EPYC).", "r²SCAN single point, 2 runs (12 atoms): 9 s (135 k-points, light settings) and 16 s (48 k-points, spin-polarised) on 4 vCPUs (AMD EPYC).", "r²SCAN single point, 2 runs (12 atoms): 8 s (135 k-points, spin-polarised, light settings) and 12 s (384 k-points) on 16 vCPUs (AMD EPYC).", "r²SCAN relaxation, 2 runs (12 atoms): 18 s (160 k-points, 8 steps) and 30 s (384 k-points, 11 steps) on 16 vCPUs (AMD EPYC).", "r²SCAN single point with band energies (12 atoms, 200 k-points, bands at 282 k-points): 14 s on 16 vCPUs (AMD EPYC).", "Together these used 24 vCPU-minutes."]}}